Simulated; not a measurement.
{"material": "amorphous Ta₅₇Hf₂₉Al₁₄ oxide", "family": "optical oxide films and glasses", "design": {"base": "Ta", "second": "Al", "second_percent": 14, "third": "Hf", "third_percent": 29, "fourth": null, "fourth_percent": 0}, "nominal_atomic_percent": {"Al": 4.35, "Hf": 9.02, "O": 68.9, "Ta": 17.73}, "method": "One cell of this glass, which learned potentials quenched from the melt and DFT then relaxed. One cell's values scatter about the glass's. Springs kept the hot anions from pairing. So fast a quench leaves more disorder than a real glass has, and the composition may really crystallise or unmix. VASP then calculated the cells in r²SCAN+rVV10 at one k-point, without spin. A cell counts as relaxed if no force is over 0.15 eV/Å. A learned potential proposes how the ions follow a strain or a field, and directions in which it slides are pinned. That can leave one cell's modulus a fifth too high. The moduli are Voigt's averages, an upper bound. Neighbours are counted within 1.32 times the cation's usual distance to its three nearest anions, and their means are over the cations. The mean bond length averages each kind of bond's median. The formation energy is from the elements' crystals and molecules, whose runs had their own cutoff and k-meshes, with no correction. The electrons' responses are plain r²SCAN's. The spectrum is of independent electrons on a finer mesh, with the empty bands raised by HSE06's shift. Tauc's line is fitted where α is 30,000 to 200,000 per cm, and no gap is given where it ends well below the cells' lowest transitions. The index is at 633 nm, from ε∞ in a finite field, with that spectrum's dispersion.", "check_against_measurements": {"summary": "Against measurements on dense films and bulk glasses of oxides and oxynitrides, this method's mean error, and its root-mean-square error in a change, were: density 1% low and 5% (45 cases); Young's modulus 18% low and 21% (29 cases); index 1% high and 3% (34 cases); dielectric constant κ 3% low and 37% (76 cases); Tauc gap 13% low and 23% (31 cases, and 1 with no value). Over amorphous materials of all sorts, they were 1% high and 2% for 50 bond lengths, and 1% high and 13% for 53 coordination numbers. No formation energy or thermal conductivity was compared.", "properties": {"density": {"bar": "met", "least_change_taken_as_resolved": "12%"}, "Young's modulus": {"bar": "missed, with an error in a change of 21% (23% among films), against a bar of 11% and 64% for predicting no change", "least_change_taken_as_resolved": "26%"}, "refractive index": {"bar": "missed, with an error in a change of 4.1% among films, against a bar of 3.5% and 19% for predicting no change", "least_change_taken_as_resolved": "7%"}, "dielectric constant κ": {"bar": "missed, with an error in a change of 37% (45% among films), against a bar of 15% and 90% for predicting no change", "least_change_taken_as_resolved": "57%"}, "Tauc gap": {"bar": "missed, with an error in a change of 23%, against a bar of 9% and 39% for predicting no change", "least_change_taken_as_resolved": "26%"}, "mean bond length": {"bar": "missed, with an error in a change of 2.7% among films, against a bar of 2% and 22% for predicting no change", "least_change_taken_as_resolved": "4%"}, "mean coordination number": {"bar": "missed, with an error in a change of 13% (15% among films), against a bar of 10% and 69% for predicting no change", "least_change_taken_as_resolved": "17%"}}}, "atoms_in_the_cell": {"Al": 5, "Hf": 9, "O": 68, "Ta": 17}, "density_g_per_cm3": 7.491, "youngs_modulus_gpa": 97.6, "mean_coordination": 5.613, "mean_bond_length_angstrom": 1.986, "formation_energy_ev_per_atom": -3.235, "bulk_modulus_gpa": 65.073, "shear_modulus_gpa": 39.039, "failures": [], "structure_from_the_learned_potential": {"cubic_cell_side_angstrom": 11.008, "positions_angstrom": {"Al": [[1.322, 5.683, 3.407], [9.426, 4.381, 10.57], [7.028, 5.02, 9.115], [9.999, 1.107, 0.56], [3.501, 2.031, 9.844]], "Hf": [[0.043, 9.1, 0.095], [1.17, 3.768, 0.697], [1.161, 4.037, 8.463], [2.205, 7.639, 8.107], [10.806, 9.939, 3.031], [10.174, 4.714, 5.854], [9.239, 2.013, 3.866], [1.165, 10.972, 8.668], [9.602, 9.826, 5.974]], "O": [[9.086, 5.438, 0.928], [9.918, 7.909, 10.033], [8.425, 1.557, 8.092], [4.043, 10.969, 5.906], [5.674, 1.529, 7.306], [1.211, 4.568, 6.427], [7.739, 10.572, 6.306], [0.649, 1.958, 8.188], [5.121, 5.27, 5.652], [3.291, 3.599, 7.503], [3.785, 9.788, 1.816], [7.013, 7.596, 5.466], [6.084, 2.132, 1.533], [6.601, 8.543, 10.571], [2.099, 3.034, 10.019], [10.225, 3.767, 7.747], [1.159, 10.431, 1.421], [1.665, 0.307, 3.66], [8.695, 5.614, 9.357], [7.327, 1.469, 3.829], [2.398, 4.464, 4.16], [4.13, 1.05, 3.117], [5.01, 2.869, 9.959], [2.957, 6.579, 6.543], [8.999, 5.984, 6.784], [8.955, 9.42, 3.996], [1.928, 1.231, 5.872], [8.066, 5.144, 4.688], [2.489, 5.783, 9.219], [2.021, 9.512, 7.113], [0.429, 6.676, 7.937], [10.765, 5.911, 4.25], [0.003, 8.309, 1.96], [8.135, 10.12, 9.06], [7.676, 3.673, 10.268], [0.414, 5.115, 2.019], [8.241, 7.1, 2.859], [6.794, 6.83, 7.979], [9.142, 2.992, 5.725], [0.156, 4.752, 10.118], [10.572, 10.859, 7.514], [0.001, 0.157, 10.342], [1.941, 2.337, 2.149], [3.295, 0.892, 0.134], [3.739, 2.797, 5.187], [9.071, 3.723, 2.908], [5.561, 7.575, 3.052], [6.171, 9.997, 3.918], [3.089, 0.97, 8.445], [3.779, 7.365, 0.78], [9.261, 9.895, 0.789], [6.249, 0.51, 9.882], [6.545, 10.537, 1.445], [1.442, 9.046, 9.563], [9.967, 0.783, 5.374], [9.277, 8.445, 7.317], [5.595, 5.68, 10.015], [3.061, 4.733, 0.746], [8.297, 1.14, 0.089], [4.006, 7.752, 9.119], [5.723, 9.625, 7.935], [0.43, 9.47, 4.936], [10.054, 0.812, 2.391], [2.501, 6.889, 3.121], [3.218, 9.064, 4.254], [0.292, 2.904, 4.339], [6.907, 4.359, 7.488], [10.342, 2.834, 0.383]], "Ta": [[9.386, 5.538, 2.713], [2.006, 2.354, 4.152], [7.211, 8.361, 3.841], [2.76, 0.367, 1.798], [7.002, 5.645, 6.123], [3.892, 1.63, 6.753], [3.834, 8.056, 2.607], [9.669, 7.007, 8.408], [3.807, 5.934, 10.59], [7.64, 10.215, 10.896], [5.829, 8.097, 8.937], [9.972, 1.842, 7.144], [6.567, 2.198, 10.786], [6.992, 0.164, 7.861], [2.316, 10.247, 5.321], [5.98, 0.594, 2.908], [3.265, 4.806, 5.96]]}}, "structure_relaxed_by_dft": {"cubic_cell_side_angstrom": 10.939, "positions_angstrom": {"Al": [[1.236, 5.781, 3.335], [9.42, 4.341, 10.509], [7.032, 5.007, 9.085], [10.003, 1.096, 0.587], [3.472, 1.975, 9.804]], "Hf": [[0.144, 8.941, 0.083], [1.231, 3.805, 0.71], [1.198, 4.067, 8.423], [2.327, 7.625, 8.067], [10.459, 9.649, 2.873], [10.125, 4.636, 5.781], [9.155, 1.994, 3.895], [1.188, 10.915, 8.652], [9.575, 9.812, 5.928]], "O": [[8.95, 5.376, 0.916], [9.808, 8.002, 9.875], [8.304, 1.434, 8.149], [3.976, 0.106, 5.71], [5.612, 1.556, 7.22], [1.226, 4.554, 6.373], [7.689, 10.496, 6.266], [0.594, 1.954, 8.291], [5.103, 5.257, 5.61], [3.299, 3.639, 7.413], [3.925, 9.847, 1.823], [6.898, 7.542, 5.524], [6.317, 2.042, 1.49], [6.454, 8.397, 10.68], [2.187, 3.117, 9.953], [10.182, 3.771, 7.71], [1.181, 10.17, 1.613], [1.837, 0.506, 3.688], [8.702, 5.592, 9.317], [7.244, 1.428, 3.927], [2.342, 4.579, 4.081], [4.196, 1.206, 2.914], [5.032, 2.678, 9.946], [2.928, 6.651, 6.402], [8.957, 5.93, 6.734], [8.772, 9.343, 4.022], [1.839, 1.369, 5.908], [8.011, 5.127, 4.617], [2.565, 5.772, 9.124], [1.996, 9.518, 7.071], [0.533, 6.612, 7.936], [10.64, 5.938, 4.224], [10.886, 7.998, 1.888], [7.698, 9.578, 8.894], [7.746, 3.584, 10.131], [0.337, 5.081, 2.008], [8.131, 7.092, 2.825], [6.786, 6.77, 8.018], [8.989, 2.969, 5.769], [0.202, 4.777, 10.073], [10.479, 10.784, 7.562], [0.07, 0.059, 10.39], [1.889, 2.379, 2.135], [2.991, 0.811, 0.057], [3.678, 2.869, 5.065], [8.97, 3.658, 2.884], [5.445, 7.403, 3.094], [6.025, 9.896, 3.891], [3.073, 0.995, 8.355], [3.774, 7.449, 0.72], [9.269, 9.686, 0.919], [6.27, 0.36, 9.831], [6.681, 10.388, 1.482], [1.548, 8.957, 9.529], [9.949, 0.845, 5.437], [9.362, 8.353, 7.17], [5.619, 5.464, 10.081], [3.03, 4.841, 0.778], [8.367, 0.939, 10.886], [4.172, 7.666, 9.023], [5.443, 9.65, 7.716], [0.376, 9.523, 4.751], [9.979, 0.768, 2.406], [2.399, 6.971, 2.987], [3.143, 9.038, 4.218], [0.181, 3.031, 4.35], [6.868, 4.32, 7.473], [10.322, 2.812, 0.359]], "Ta": [[9.259, 5.504, 2.699], [1.917, 2.461, 4.156], [7.05, 8.261, 3.863], [2.716, 0.369, 1.826], [6.975, 5.596, 6.1], [3.812, 1.734, 6.672], [3.806, 8.07, 2.552], [9.684, 6.935, 8.321], [3.876, 5.964, 10.511], [7.65, 9.967, 10.868], [5.994, 8.238, 8.849], [9.854, 1.834, 7.208], [6.675, 2.097, 10.646], [6.797, 0.121, 7.759], [2.268, 10.241, 5.267], [5.973, 0.584, 2.878], [3.23, 4.872, 5.856]]}}, "run_times": ["melt and quench on the learned potential PET-MAD-S 1.6 (with VASP's single points, to correct its pressure), 6 runs (99 to 100 atoms): 5,559 to 10,514 s each on 4 vCPUs (AMD EPYC).", "r²SCAN+rVV10 relaxation in VASP, 6 runs (99 to 100 atoms): 1,130 to 2,245 s each on 16 vCPUs (AMD EPYC, Intel Xeon).", "r²SCAN response to a field in VASP, 4 runs (99 to 100 atoms): 1,263 to 3,988 s each on 16 vCPUs (AMD EPYC, Intel Xeon).", "r²SCAN+rVV10 force constants in VASP, 4 runs (99 to 100 atoms): 452 to 1,654 s each on 16 vCPUs (AMD EPYC, Intel Xeon).", "r²SCAN+rVV10 elastic constants in VASP, 5 runs (99 to 100 atoms): 770 to 1,609 s each on 16 vCPUs (AMD EPYC, Intel Xeon).", "HSE06 levels in VASP, 4 runs (99 to 100 atoms): 280 to 321 s each on 16 vCPUs (AMD EPYC).", "r²SCAN optical spectrum in VASP, 4 runs (99 to 100 atoms): 437 to 731 s each on 16 vCPUs (AMD EPYC, Intel Xeon).", "r²SCAN+rVV10 elastic constants in VASP, with no result: 1,531 s on 16 vCPUs (AMD EPYC)."]}